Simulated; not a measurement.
{"formula": "KCeMo2O8", "space_group": "P-3m1", "property": "band gap", "method": {"name": "HSE06, without phonons or spin–orbit coupling", "program": "dft", "known_error": "We have no test on such magnets, and in our tests on 44 magnetic insulators of 3d metals HSE06 missed the measured gap by 0.7 eV on average."}, "notes": ["The remaining notes are on the crystal's structure and ground state.", "r²SCAN+U can choose the wrong magnetic order, or give one to a crystal that really has none."], "caution": "The crystal's structure or ground state is in some doubt; see the notes after the results.", "values": {"band_gap_eV": 3.02, "gap_type": "direct", "valence_top_at": "Γ", "conduction_bottom_at": "Γ", "least_direct_gap_eV": 3.02, "sizes_of_the_largest_moments_within_atomic_spheres_μB": {"Ce": 0.94}}, "structure": {"cell": {"a": 6.05, "c": 7.525}, "sites": [["K", "1a", 0, 0, 0], ["Ce", "1b", 0, 0, 0.5], ["Mo", "2d", "1/3", "2/3", 0.2179], ["O", "2d", "1/3", "2/3", -0.0106], ["O", "6i", 0.1725, 0.8275, 0.296]], "relaxed_in": "r²SCAN+U (U = 1 eV on Ce and 2.7 eV on Mo)", "starting_structure": "a calculated one from the Alexandria database"}, "ground_state": {"method": "r²SCAN+U", "program": "dft", "energy_above_hull_meV_per_atom": 50, "band_gap_eV": 1.45, "magnetic_order": "ferromagnetic", "kind_of_order_is_decided_in_this_method": false}, "notes_on_the_results": {"notes": ["Both edges belong to the majority spin.", "The valence bands are as high at K, to within 0.01 eV.", "The remaining notes are on the crystal's structure and ground state.", "The crystal lies 50 meV per atom above another structure of this formula, one from the Materials Project in space group I-4.", "The magnetic order is undecided, since the lowest states are too close to rank with confidence."]}, "run_times": {"this_property": ["HSE06 single point with band energies (12 atoms, 36 k-points, bands at 3 k-points, spin-polarised): 1.7 min on 16 vCPUs (Intel Xeon)."]}}